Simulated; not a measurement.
{"formula": "Sc3Rh2Cu", "space_group": "P4/mmm", "property": "Bader charges", "method": {"name": "r²SCAN, with Bader's analysis of the density", "program": "our DFT code", "known_error": "In our tests on over 100 crystals, our DFT code's and VASP's mean charges of an element differed by 0.01 e in the median, and by about 0.3 e at most, in perchlorates, where our DFT code's match a calculation with all the electrons."}, "notes": ["A Bader charge is not an oxidation state: in a salt it's usually smaller, and in an alloy it also counts how the atoms share the space.", "Our own script averages the atoms' charges, and gives any maximum of the density on a bond between two like atoms of a non-metal or metalloid to those atoms.", "Electrons between the atoms, as in an electride, count as an atom's unless the density has a maximum there."], "structure": {"cell": {"a": 3.189, "c": 9.857}, "sites": [["Sc", "1a", 0, 0, 0], ["Sc", "2g", 0, 0, 0.3309], ["Rh", "2h", 0.5, 0.5, 0.1665], ["Cu", "1d", 0.5, 0.5, 0.5]], "relaxed_in": "r²SCAN", "starting_structure": "a calculated one from the Alexandria database"}, "values": {"mean_charges_e": {"Sc": 1.55, "Rh": -1.67, "Cu": -1.32}, "mean_basin_volumes_Å3": {"Sc": 10.6, "Rh": 23.7, "Cu": 21.2}}, "ground_state": {"method": "r²SCAN", "program": "our DFT code", "energy_above_hull_meV_per_atom": 7, "magnetic_order": "none"}, "run_times": {"this_property": ["Our DFT code, r²SCAN single point with Bader charges (6 atoms, 864 k-points): 26 s on 4 vCPUs (Intel Xeon)."]}}